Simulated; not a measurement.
{"formula": "BaLaAl", "space_group": "Cmcm", "property": "relaxed structure and formation energy", "method": {"name": "r²SCAN", "program": "dft", "known_error": "On layered and molecular crystals in our tests, it missed measured formation enthalpies by 0.09 eV per atom on average, and without dispersion forces made volumes 4% too large. Its competing phases and elements may have used any of our builds. Put on one zero, their energies agreed within 0.13 meV per atom in nine of ten, but about one magnetic run in fifty ended in another state."}, "notes": ["A learned potential took the relaxation's first steps, and DFT finished it. No distortion of lower symmetry was looked for, except any that an order of spins or orbitals brings, so the crystal may be unstable against one.", "The hull is built from a list of measured and predicted phases of these elements, in the same method. Most of those were relaxed by a learned potential and then loosely by DFT, which in a few left the potential's cell as it was.", "The states at the Fermi level are averaged over about 0.1 eV.", "The formation energy is relative to bcc Ba, double hcp La and fcc Al.", "Our list of phases has no other structure of this formula, so none was compared."], "caution": "Some of these results are doubtful; see the notes after them.", "structure": {"cell": {"a": 4.693, "b": 24.451, "c": 4.396}, "sites": [["Ba", "4c", 0, 0.1785, 0.25], ["La", "4c", 0, 0.4362, 0.25], ["Al", "4c", 0, 0.032, 0.25]], "relaxed_in": "r²SCAN", "before_relaxation": {"source": "a calculated one from the Alexandria database", "space_group": "Cmcm", "cell": {"a": 4.602, "b": 24.171, "c": 4.358}, "sites": [["Ba", "4c", 0, 0.1815, 0.25], ["La", "4c", 0, 0.4332, 0.25], ["Al", "4c", 0, 0.0324, 0.25]]}}, "values": {"formation_energy_eV_per_atom": -0.235, "energy_above_hull_meV_per_atom": 76, "cohesive_energy_eV_per_atom": 3.42, "band_gap_eV": 0.0, "states_at_fermi_level_per_eV_per_atom": 0.81, "unenhanced_sommerfeld_coefficient_mJ_per_K2_per_mol_of_atoms": 1.91, "density_g_per_cm3": 3.99, "volume_Å3_per_atom": 42.04, "magnetic_order": "antiferromagnetic", "kind_of_order_is_decided_in_this_method": true, "net_moment_μB_per_formula_unit": 0.0, "dimensions_of_bonding": 2, "is_polar": false, "nearest_neighbours_Å": {"Al–Al": 2.7, "La–Al": 3.31, "Ba–Al": 3.58}, "neighbours": {"Ba": "1 Al at 3.58 Å, 4 La at 4.27 Å and 2 Ba at 4.40 Å", "La": "6 Al at 3.31 Å, 2 La at 3.82 Å and 4 Ba at 4.27 Å", "Al": "2 Al at 2.70 Å (109° apart), 6 La at 3.31 Å and 1 Ba at 3.58 Å"}, "lowest_mixture_of_other_formulas": [{"formula": "LaAl", "space_group": "Cmcm", "share_of_atoms": 0.667, "formation_energy_eV_per_atom": -0.466, "structure_is_from": "the Materials Project"}, {"formula": "Ba", "share_of_atoms": 0.333}], "energy_above_that_mixture_meV_per_atom": 76}, "notes_on_the_results": {"notes": ["The strongest bonds, judged by their lengths, form layers, and the shortest contact between those is Ba–Ba at 4.75 Å.", "Only some starts reach its moments, and DFT often gives such a metal moments that the real one lacks, so this one's may not be real."]}, "run_times": {"relaxation_and_ground_state": ["The learned potential PET-MAD, first guess at the structure, which DFT may not use (6 atoms): 12 s on 4 vCPUs (AMD EPYC).", "r²SCAN single point, 8 runs (6 atoms): from 10 s (243 k-points, light settings) to 67 s (243 k-points, spin-polarised, light settings) on 4 vCPUs, summing to 5.4 min.", "r²SCAN single point, 4 runs (12 atoms, spin-polarised, light settings): from 14 s (98 k-points) to 51 s (135 k-points) on 16 vCPUs, summing to 1.8 min.", "r²SCAN relaxation, 7 runs: from 8 s (6 atoms, 168 k-points, 6 steps) to 38 s (6 atoms, 336 k-points, spin-polarised, 4 steps) on 16 vCPUs, summing to 2.8 min.", "r²SCAN single point with band energies (12 atoms, 168 k-points, bands at 111 k-points, spin-polarised): 41 s on 16 vCPUs (AMD EPYC).", "Together these used 1.8 vCPU-hours."]}}